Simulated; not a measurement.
{"formula": "Zr6IrSn2", "space_group": "P-62m", "property": "Mössbauer parameters", "of": {"nucleus": "193Ir"}, "method": {"name": "r²SCAN", "program": "dft", "known_error": "These runs use's own PAW data, which differ from the ground state's."}, "notes": ["Spin–orbit coupling is left out, which can move the gradients at and beside Ir and Sn. In our tests it moved some heavy elements' by next to nothing, and Bi's in Bi₂Se₃ by over half."], "values": {"sites": {"Ir": {"isomer_shift_mm_per_s": 2.74, "quadrupole_splitting_mm_per_s": 7.42, "Vzz_1e21_V_per_m2": 48.1, "asymmetry": 0, "Vzz_axis": "along c"}}}, "structure": {"cell": {"a": 8.024, "c": 3.556}, "sites": [["Zr", "3f", 0.3989, 0, 0], ["Zr", "3g", 0.7496, 0, 0.5], ["Ir", "1a", 0, 0, 0], ["Sn", "2d", "1/3", "2/3", 0.5]], "relaxed_in": "r²SCAN", "starting_structure": "a calculated one from the Alexandria database"}, "ground_state": {"method": "r²SCAN", "program": "dft", "energy_above_hull_meV_per_atom": 4, "magnetic_order": "none"}, "notes_on_the_results": {"notes": ["The parameters are for atoms at rest. Velocities are for the γ ray of 73 keV. The splitting has the sign of eQVzz, for the ground level's tabulated quadrupole moment Q of +751 mb (Stone, IAEA, INDC(NDS)-0833, 2021).", "By Löwdin's projections in the DFT code, Ir's d orbitals hold 7.91 electrons, and dxy + dx²−y² − (dxz + dyz)/2 − dz² is +0.01, with z along the axis of Vzz. These counts move charge from anions to cations, so they compare only between sites with like neighbours, and to about 0.03 electron. A positive imbalance makes Vzz more positive, but uneven p orbitals, which aren't counted, often outweigh it.", "The isomer shift is against Ir metal, from the density at the nucleus by a straight line that is fitted to the measured shifts of 7 sites. So few sites make the known error itself unsure, and five of them are complex ions, which we calculated in salts of our own choice."]}, "run_times": {"this_property": ["r²SCAN single point with electric field gradients (9 atoms, 2,300 k-points): 1.8 min on 4 vCPUs (Intel Xeon).", "r²SCAN single point with electric field gradients on a coarser k-mesh as a check (9 atoms, 1,152 k-points): 1.7 min on 4 vCPUs (Intel Xeon).", "r²SCAN single point (9 atoms, 504 k-points): 29 s on 4 vCPUs (AMD EPYC).", "Together these used 16 vCPU-minutes."]}}